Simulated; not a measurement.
{"step": "CHNH2* → CNH2* + H*", "face": "IrSi(011)", "about": "Part of a network of reactions for the thermal atomic layer deposition of IrSi on itself. The slab was cut from the crystal at rev-vdW-DF2's lattice (a = 5.556, b = 3.295, c = 6.265 Å), and is 7.4 Å thick, with its lowest 50% of atoms held and Si outermost. In rev-vdW-DF2 it had the lowest surface energy, by only 1 to 3%, of 38 endings of 9 low-index faces that aren't polar, each in its smallest cell, at chemical potentials midway between those of the film's equilibria with its two neighbouring solids. In rev-vdW-DF2's tests of this slab with Cl, CO and an adatom, a finer k-mesh than the energies' moved an energy of adsorption by up to 0.03 eV (1.6%), and more held layers by 0.07 eV (4.1%), where the percentages are of those energies' mean size.", "method": "Plane-wave PAW DFT in our DFT code. rev-vdW-DF2 made the structures and vibrations, from starts that learned potentials proposed, and r²SCAN+rVV10, optB88-vdW and RPBE are single points on those structures. optB88-vdW is close kin to rev-vdW-DF2, so their agreement shows little, and RPBE has no dispersion, so it binds large fragments too weakly. A star marks what is adsorbed. Each fragment is alone in its cell on a clean face, where a film that grows is crowded and rough. Energies are electronic, with no zero-point energy unless they say so. The slab is Ir48Si48, with its lowest 48 atoms held, in a cell of 1.57 nm² by 22.5 Å, with a dipole correction. Its k-mesh is 2×2 shifted for structures and 2×2 shifted for energies, which are extrapolated from a Gaussian smearing of 0.2 eV. Each energy had a search for lower electronic states. rev-vdW-DF2's also tested for a magnet, and the other methods have spin only where it found one. Wavenumbers are with the slab held still, so by the reduced mass the stretch of a bond to one of its atoms is too low, by up to about half where that atom is much the lighter. Reactants and products are each at their lowest found, and apart, from runs that aren't among those timed here. Atoms count as bonded within 1.22 times the sum of their covalent radii plus 0.1 Å, and hollows of different stacking aren't told apart.", "search": "The learned potential PET-MAD began 18 scans and 40 guesses with the bonds half made, and refined the lowest, which it also tried at 24 other places. Another learned potential climbed from 32 copies of the lowest tops. DFT tried 4 of the lowest paths, and a lower one may exist. Moves between sites and conformers are taken to be faster than the step. One calculator jumped between all these structures, which is the likely cause of any warning on its trajectory's energy.", "known_errors": ["Against 15 barriers of small molecules on Ru, Rh, Ir and NiAl, derived from measurements (three are those of functionals that match molecular beams, one of them RPBE), the mean absolute error was 0.41 eV (46% of the mean size) in rev-vdW-DF2, 0.50 (55%) in r²SCAN+rVV10, 0.35 (39%) in optB88-vdW and 0.16 (18%) in RPBE. On average rev-vdW-DF2 put the 7 from the gas 0.56 eV (77%) too low, the 5 splittings on the surface 0.29 eV (31%) too low and the 3 recombinations 0.28 eV (22%) too high. In rev-vdW-DF2, 29 differences between them of over 0.2 eV (0.87 on average) were 58% off, and 86% had the right sign. So rev-vdW-DF2 missed our pass mark (0.2 eV and 25%, with differences under 50% off and 85% right in sign). RPBE met it. Trends between faces are barely tested. No measured case had a halogen, a precursor or a large ligand, or was on Mo or a silicide.", "A random 162 steps were searched again on PET-MAD alone, about three times as hard and from another seed. In rev-vdW-DF2 its top was over 0.1 eV lower (about 14% of a typical barrier) in 24, and that much higher in 11. Only 10 of the lower ones were converged saddles that lead to the products, and those were at most 0.5 eV lower.", "As a test of the program alone, VASP made r²SCAN+rVV10 single points on the same structures for 1099 steps of smaller fragments without spin. Its barriers differed from our DFT code's by a mean 0.004 eV (0.6% of their mean size), and by at most 0.03."], "outcome": "The top is a saddle that was converged on DFT's forces, with a negative curvature along its mode. DFT relaxations from its two sides gave the structures before and after it. Those could stop at 0.05 eV/Å, so either may be a shelf and no true minimum.", "top_above_the_reactants_eV": {"rev-vdW-DF2": 1.19, "r²SCAN+rVV10": 1.39, "optB88-vdW": 1.17, "RPBE": 1.11, "range": "0.28 eV, 23% of their mean size (0.22 eV without RPBE)"}, "reaction_energy_eV": {"rev-vdW-DF2": 0.2, "r²SCAN+rVV10": 0.26, "optB88-vdW": 0.19, "RPBE": 0.11, "range": "0.15 eV, 79% of their mean size (0.07 eV without RPBE)", "signs": "agree"}, "rates": {"about": "By transition-state theory, at kT/h over the highest in free energy of the top and the two sides, with no tunnelling, diffusion or count of equivalent paths. Where two fragments meet, a constant is per site, and is to be multiplied by both coverages. The adsorbate's atoms vibrate harmonically on a rigid slab, with imaginary modes and those under 50 cm⁻¹ raised to that, which understates the entropy of what is loosely bound.", "°C": [200, 300, 400], "forward": {"rev-vdW-DF2_zero_point_change_to_the_top_eV": -0.17, "rev-vdW-DF2_prefactor_over_the_top_at_300_°C_per_s": "3.6e+13", "log10_rate_constant_per_s": {"rev-vdW-DF2": [2.6, 4.6, 6.0], "r²SCAN+rVV10": [0.5, 2.9, 4.5], "optB88-vdW": [2.8, 4.8, 6.2], "RPBE": [3.4, 5.3, 6.6], "range": [2.9, 2.4, 2.1], "range_without_RPBE": [2.3, 1.9, 1.7]}}, "backward": {"rev-vdW-DF2_zero_point_change_to_the_top_eV": -0.04, "rev-vdW-DF2_prefactor_over_the_top_at_300_°C_per_s": "6.3e+12", "log10_rate_constant_per_s": {"rev-vdW-DF2": [2.7, 4.5, 5.7], "r²SCAN+rVV10": [1.2, 3.3, 4.7], "optB88-vdW": [2.7, 4.5, 5.8], "RPBE": [2.5, 4.3, 5.6], "range": [1.5, 1.2, 1.1], "range_without_RPBE": [1.5, 1.2, 1.1]}}}, "in_rev-vdW-DF2": {"apart": {"CHNH2*": "C to 1 Ir and 1 Si; N to 1 Si", "CNH2*": "C to 2 Ir", "H*": "H to 1 Ir"}, "along_the_path": {"before": {"eV_against_the_top_on_the_structures_mesh": -0.93, "parting_C1–H2_Å": 1.1, "bonded": "C to 2 Ir"}, "top": {"eV_against_the_top_on_the_structures_mesh": 0.0, "parting_C1–H2_Å": 1.51, "bonded": "C to 2 Ir; H to 1 Ir"}, "after": {"eV_against_the_top_on_the_structures_mesh": -0.6, "parting_C1–H2_Å": 2.46, "bonded": "C to 2 Ir; H to 1 Ir"}}, "at_the_top": {"bonds_to_the_slab_Å": {"C1–Ir(s)": [1.95, 2.02], "H2–Ir(s)": [1.7]}, "own_bonds_Å": {"C1–N3": 1.33, "N3–H4": 1.02, "N3–H5": 1.02}, "bader_charge_e": 0.03, "bader_charges_e": {"C1": 0.35, "H2": -0.01, "N3": -1.14, "H4": 0.41, "H5": 0.42}, "work_function_eV": {"clean": 4.95, "with_it": 4.25}, "d_band_centre_of_the_bonded_atoms_when_clean_eV": -2.11, "largest_move_of_a_slab_atom_Å": 0.4, "wavenumbers_cm-1": "726i 86 210 395 452 476 495 536 668 1115 1396 1569 1780 3395 3512", "structure_Å": "C1 0.00 0.00 1.02; H2 0.17 -1.48 1.23; N3 0.15 0.48 2.25; H4 0.78 0.06 2.92; H5 -0.29 1.37 2.49; Ir(s) -0.93 0.68 -0.56; Ir(s) 1.06 -1.21 -0.20"}}, "run_times": ["a search for a fragment's poses with the learned potential PET-MAD (101 atoms): 148 s on 16 vCPUs (AMD EPYC).", "a search for a step's saddles with the learned potential PET-MAD (101 atoms): 1,329 s on 16 vCPUs (Intel Xeon).", "rev-vdW-DF2 search for a saddle and its ends in our DFT code, with the learned potential PET-MAD choosing the steps, 2 runs (101 atoms): 757 to 1,923 s each on 16 vCPUs (Intel Xeon).", "rev-vdW-DF2 relaxation of a slab in our DFT code (96 atoms): 55 s on 16 vCPUs (AMD EPYC).", "rev-vdW-DF2 single point on a slab in our DFT code, with a search for lower electronic states, 3 runs (96 to 101 atoms): 24 to 373 s each on 16 vCPUs (AMD EPYC, Intel Xeon).", "r²SCAN+rVV10 single point on a slab in our DFT code, with a search for lower electronic states, 2 runs (96 to 101 atoms): 126 to 138 s each on 16 vCPUs (AMD EPYC).", "optB88-vdW single point on a slab in our DFT code, with a search for lower electronic states, 2 runs (96 to 101 atoms): 24 to 37 s each on 16 vCPUs (AMD EPYC).", "RPBE single point on a slab in our DFT code, with a search for lower electronic states, 2 runs (96 to 101 atoms): 22 to 24 s each on 16 vCPUs (AMD EPYC).", "searches for saddles and their ends with a learned potential, and not DFT (101 atoms): 18 s on one shared H100.", "rev-vdW-DF2 force constants of an adsorbate by finite differences in our DFT code (101 atoms): 561 s on 16 vCPUs (AMD EPYC)."]}